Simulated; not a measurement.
{"formula": "ThNBr", "space_group": "P4/nmm", "property": "point defect", "of": {"defect": "Se on Br's site"}, "method": {"name": "r²SCAN+rVV10 supercell at one k-point, searched from several starting structures in PBEsol, corrected for its size, and set against HSE06's band edges", "program": "VASP 6.6.1, with our DFT code for the band edges and the permittivity, and pydefect 0.10.1 for the correction", "known_error": "Twenty-four acceptors' levels were 0.26 eV from measured ones on average, and mostly too deep, and localised holes were up to 0.8 eV too deep; formation energies were 0.5 eV off for Schottky and Frenkel pairs, nearly all in halides, and a like calculation of neutral oxygen vacancies was 0.8 eV off."}, "notes": ["Charges from +1 to −1 were calculated, in a supercell of 48 atoms whose images lie 11.2 Å apart. There, at one mean-value k-point, away from Γ, VASP relaxed eleven defect structures with PBEsol, and then, with r²SCAN+rVV10, the best at each charge that the defect held. A relaxation stops, often at its first step in the second functional, once it is predicted to gain under 4 meV more in the first or 8 meV in the second, and that gain is counted. One that runs out of steps may have up to 50 meV left. The size correction (after Kumagai and Oba) uses a static permittivity of 11 to 25 by axis.", "The remaining notes are on the crystal's structure and ground state.", "The gap in r²SCAN+rVV10 is typically 20 to 30% too narrow, by our tests."], "caution": "Some of these results are doubtful; see the notes after them.", "structure": {"origin_choice": 2, "cell": {"a": 4.093, "c": 7.585}, "sites": [["Th", "2c", 0.25, 0.25, 0.1514], ["N", "2a", 0.75, 0.25, 0], ["Br", "2c", 0.25, 0.25, 0.6334]], "relaxed_in": "r²SCAN+rVV10", "starting_structure": "a calculated one from the Materials Project"}, "values": {"host_band_gap_eV": 3.63, "stable_charges": [0, -1], "further_charges_may_be_stable": true, "transition_levels": [{"charges": "0/-1", "above_valence_band_eV": 0.83, "below_conduction_band_eV": 2.8, "kind": "hole localised at the defect"}], "formation_energy_with_fermi_level_at_valence_band_top_eV": {"+1": 1.37, "0": 1.26, "-1": 2.09}, "formation_energy_with_fermi_level_in_mid_gap_eV": 0.27, "growth_for_these_energies": {"favours_the_defect": "most", "chemical_potentials_from_elements_at_0_K_eV": {"Se": -1.03, "Br": -1.73}, "in_equilibrium_with": ["N₂ gas at 1000 K and 1 bar", "solid ThSe₂ from the Materials Project", "solid Th₂N₂Se from the Materials Project"]}, "unpaired_electrons": {"0": 1, "-1": 0}}, "ground_state": {"method": "r²SCAN+rVV10", "program": "our DFT code", "energy_above_hull_meV_per_atom": 0, "magnetic_order": "none"}, "notes_on_the_results": {"notes": ["Aligned by the mean electrostatic potential, HSE06's valence-band top lies 0.43 eV below r²SCAN+rVV10's, and its conduction-band bottom 0.33 eV above r²SCAN+rVV10's, whose gap is 2.87 eV with the supercell's settings. These values leave out spin–orbit coupling, which hardly changes the ground state's gap. Unless it is said below, a deep level stays put while those edges move, so its depth changes by that edge's shift.", "At the level (0/−1) the hole is localised on a single Se (one with 6 Th neighbours). Its energy is taken from the orbital that it empties, in the distorted cell with that orbital filled, since r²SCAN would spread it out, and moves with the valence-band top from r²SCAN to HSE06. In our tests holes that spread this far over their neighbours came out 0.2 to 0.3 eV too deep in a cell of the usual size. It isn't known whether the defect can turn positive, since no starting structure put a second hole into the first one's distortion.", "At a charge of −1, it has 6 Th at 3.22 to 3.88 Å, 4 N at 3.43 Å and 4 Br at 3.60 Å, where Br had 6 Th at 3.32 to 3.93 Å, 4 N at 3.45 Å and 4 Br at 3.53 Å. At a charge of 0 the defect has the localised hole. 52% of its orbital is on one Se. The Se's 6 bonds to Th, of 3.22 to 3.88 Å, change by between −0.19 and +0.26 Å. The Se moves 0.19 Å relative to those neighbours.", "The following capture's numbers are only for information, and aren't settled, since the carrier is loosely trapped, and in GaN such a one's emission came out 0.8 eV too low. At a charge of 0 the defect can capture an electron from the conduction-band bottom, which frees 2.80 eV. The atoms then move, by 3.3 amu^½ Å in mass-weighted distance, and give 0.52 eV to phonons, so the emission peaks at 2.28 eV. Of that relaxation, 0.24 eV is the correction for the cell's size, mostly for the ions' polarisation beyond it. The motion and its forces are only those within the cell. By the forces that set off that motion, the phonons' mean energy is 39 meV, and so the Huang–Rhys factor is 13. That makes the band 0.34 eV wide at half its height in the cold, and 0.42 eV at 300 K. The two states' parabolas cross 2.5 eV up, which is the classical barrier to capture without light. Any error in HSE06's gap passes into these energies.", "Much of the conduction-band bottom lies on Th, whose 5f levels r²SCAN+rVV10 misplaces, so the defect's levels are less sure than usual.", "Whether the perfect crystal traps a hole as deeply isn't known.", "Br₂ and N₂ are taken as no richer than at 1000 K and 1 bar, and all else is at 0 K. With the Fermi level less than 1.54 eV below the conduction-band bottom its energy is below zero, so it would form until it had pushed the Fermi level back.", "At a charge of +1, where it isn't stable, the last carriers may be the band's own, which only so small a cell holds near the defect. Only the nearest neighbours are listed, so longer bonds may be left out. HSE06 often makes so wide a gap too narrow, by a few tenths of an eV or, in the widest, by over 2 eV, so levels may lie further from one edge or both than is given, and one just inside the true gap may be missed. The edges' error also passes into the formation energies of charged states, and of those with a shallow or localised carrier.", "The remaining notes are on the crystal's structure and ground state.", "The crystal's strongest bonds, judged by their lengths, formed layers before its relaxation, and now form a three-dimensional network."]}, "run_times": {"this_property": ["Our DFT code, r²SCAN single point, 2 runs (6 atoms): 5 s (64 k-points) and 7 s (294 k-points) on 4 vCPUs (AMD EPYC).", "Our DFT code, r²SCAN single point with band energies, 2 runs (6 atoms, 64 k-points): 6 s (bands at 10 k-points) and 8 s (bands at 67 k-points) on 4 vCPUs (AMD EPYC).", "Our DFT code, HSE06 single point with band energies (6 atoms, 64 k-points, bands at 1 k-point): 24 s on 16 vCPUs (AMD EPYC).", "Our DFT code, r²SCAN single point with band energies (6 atoms, 144 k-points, bands at 4 k-points): 8 s on 4 vCPUs (AMD EPYC).", "Our DFT code, r²SCAN DFPT Γ-point phonons, permittivity and Born charges with their ground state (6 atoms, 64 k-points, further k-points of its own for the field's response): 33 s on 4 vCPUs (AMD EPYC).", "pydefect, finite-size charge corrections, 17 runs: 2 to 3 s each on 4 vCPUs, summing to 38 s.", "Its runs, timed or not, include those on the perfect crystal, and any on an element, but not those behind its hull of competing phases."]}}